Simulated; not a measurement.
{"formula": "ScHfNb2C4", "space_group": "R3m", "property": "optical response and colour of a metal", "method": {"name": "r²SCAN", "program": "dft", "known_error": "In our tests on 21 metals, its reflectance near 633 nm missed the measured one by 4 percentage points in the median, but by 19 to 28 in copper, TiN and AuAl₂, and in an earlier test by 38 in VN."}, "notes": ["The spectrum is that of independent particles, without local fields or spin–orbit coupling. The free electrons' damping isn't calculated, but taken as 0.1 eV. The transitions between bands are smeared by 0.1 eV, and their lifetimes, which would smooth peaks and dips, are left out.", "A reflectance is a flat surface's at normal incidence, and the colour is that of its mirror reflection in daylight. They and ε are means over polarisations. The film is free-standing and has that mean ε, and the sunlight is AM1.5G. The sphere is far smaller than the wavelength, and a value for a range is a mean over photon energy. The dip is the lowest clear local minimum from 390 to 750 nm, and its place is only rough.", "The lowest plasmon is taken as the first energy at which ε₁ rises through zero with an ε₂ under 2, or under 5 if that zero is sharp. The strongest peak of energy loss can lie far higher. Over 8 eV ε₁ often grazes zero, so the plasmon can be many eV wide, and another zero could have counted. Its energy hasn't been tested against measurement."], "values": {"unscreened_plasma_energy_of_free_electrons_eV": 3.89, "least_unscreened_plasma_energy_over_polarisations_eV": 3.78, "polarisation_of_plasmon_and_onset": "none, as they are those of the mean ε", "lowest_plasmon_eV": 21.84, "interband_onset_eV": null, "reflectance_percent": {"450 nm": 38, "550 nm": 44, "633 nm": 45, "650 nm": 46}, "permittivity_at_633_nm": {"ε1": 5.8, "ε2": 16}, "dip_in_reflectance": {"wavelength_nm": 440, "reflectance_percent": 38}, "interband_ε2": {"0.5 eV": 37, "0.75 eV": 31, "1 eV": 20, "1.25 eV": 15, "1.5 eV": 15, "2 eV": 16, "3 eV": 12, "5 eV": 11}, "colour_CIELAB": {"L*": 72, "a*": 1, "b*": 6, "C*": 6}, "sunlight_absorbed_by_an_opaque_piece_percent": 51, "daylight_through_a_10_nm_film_percent": 31, "width_of_hyperbolic_range_eV": 0.0, "absorption_of_a_small_sphere_in_water_um2_per_um3": {"400 to 700 nm": 13, "700 to 1350 nm": 7.2}, "mean_interband_ε2_from_800_to_2500_nm": 22}, "structure": {"cell": {"a": 3.22, "c": 31.653}, "sites": [["Sc", "3a", 0, 0, 0], ["Hf", "3a", 0, 0, 0.25], ["Nb", "3a", 0, 0, 0.4983], ["Nb", "3a", 0, 0, 0.7501], ["C", "3a", 0, 0, 0.1246], ["C", "3a", 0, 0, 0.3784], ["C", "3a", 0, 0, 0.6228], ["C", "3a", 0, 0, 0.8714]], "relaxed_in": "r²SCAN", "starting_structure": "a calculated one, made by putting other elements into a structure from the Materials Project or the Crystallography Open Database and relaxing it with the learned potential PET-OMat"}, "ground_state": {"method": "r²SCAN", "program": "dft", "energy_above_hull_meV_per_atom": 44, "magnetic_order": "none"}, "notes_on_the_results": {"notes": ["The free electrons' plasma energy is 3.89 eV (3.8 across c and 4.1 along c). The mean ε₁ first rises through zero at 1.22 eV, but with an ε₂ of 16 that is too damped to count as a plasmon. The lowest zero that is sharp, or has little loss, is the plasmon at 21.84 eV.", "Up to 8 eV, the mean ε₂ of the transitions between bands has a local peak of 15 at 4.3 eV. It is already over 1 at 0.3 eV, the lowest energy that is looked at, so no onset is given. A clear window, in which it stays under 1 just above the plasmon, is looked for only where the plasmon lies under 5 eV.", "At 633 nm, depending on the polarisation, it reflects 48% across c and 41% along c, a contrast of 7 points.", "The absorption of a small sphere of it in water has no strong, clear peak between 0.5 and 5 eV, but rises to 41 μm² per μm³ by 5 eV. The sphere's plasmon needs ε₁ near −3.5 and a small ε₂.", "From 5.13 eV to 5.80 eV, ε₁ is negative for one polarisation and positive for another, and that is the widest of several such stretches. But to count as hyperbolic it has to be larger in size than ε₂ in both, and no such range is 0.05 eV wide. Within that stretch it comes nearest at 5.48 eV, where ε is −0.85 + 9.7i across c and 2.4 + 12i along c."]}, "run_times": {"this_property": ["r²SCAN single point with independent-particle optics (8 atoms, 675 k-points, 52 empty bands, k·p interpolation between the k-points): 7.0 min on 4 vCPUs (AMD EPYC)."]}}